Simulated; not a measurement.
{"formula": "K3Sc2InO6", "space_group": "C2/m", "property": "orbital make-up of the electronic states", "method": {"name": "r²SCAN, with Löwdin's projections of the states", "program": "our DFT code", "known_error": "In our tests on 61 crystals, our DFT code and VASP agreed within 0.05 eV on a centre and 1 point on a share nine times in ten, but another choice of orbitals often changes a share by 10 to 60% of itself, and typically moves a centre by 0.1 eV, or by 0.3 for an early metal's d and 0.7 for a metal's p."}, "notes": ["Our DFT code projects the states on free atoms' orbitals, made orthogonal by Löwdin's method, and our own script averages over energy, so counts and shares are approximate.", "A shell's centre is the mean energy of the middle 80% of its filled states, over all its element's atoms, and its marks are the means around their 10% and 90% points. Its count includes its share of the bonds, so a formally empty shell has one too.", "What a shell has below the lowest energy that is counted, as in the 2s bands of N, O and F, is left out, so its count can be short.", "Energies are from the valence-band top, and states are counted down to −12 eV, or −17 for K 3p and In 5s. A shell may have gaps between its marks, so its centre is a mean and needn't be a level. Weight in a distant band can pull a mark far out, and the centre too.", "The shares of the highest filled and the lowest empty state are means over any states that are degenerate with them. Those within 0.3 eV can differ, since a flatter band nearby can outweigh that state.", "The d shell of Sc is wide enough to take in part of the neighbours' states, so its weight in the filled states can be too high.", "These states are calculated without spin–orbit coupling, which would split In 5p.", "The remaining notes are on the crystal's structure and ground state.", "The gap in r²SCAN is typically 20 to 30% too narrow, by our tests."], "caution": "Some of these results are doubtful; see the notes after them.", "values": {"filled_shells": {"K 3p": {"electrons_per_atom": 6.0, "centre_eV": -12.22, "lower_mark_eV": -12.9, "upper_mark_eV": -11.9}, "Sc 3d": {"electrons_per_atom": 1.2, "centre_eV": -1.82, "lower_mark_eV": -3.2, "upper_mark_eV": -0.8}, "In 5s": {"electrons_per_atom": 0.6, "centre_eV": -4.77, "lower_mark_eV": -13.3, "upper_mark_eV": -3.7}, "In 5p": {"electrons_per_atom": 0.7, "centre_eV": -2.44, "lower_mark_eV": -2.8, "upper_mark_eV": -1.4}, "O 2p": {"electrons_per_atom": 5.1, "centre_eV": -1.28, "lower_mark_eV": -2.8, "upper_mark_eV": -0.2}}, "shares_within_0.3_eV_of_the_valence_band_top_percent": {"O 2p": 95, "Sc 3d": 1, "the rest": 4}, "shares_within_0.3_eV_of_the_conduction_band_bottom_percent": {"In 5s": 19, "O 2p": 12, "Sc 3d": 9, "the rest": 59}, "shares_of_the_highest_filled_state_percent": {"O 2p": 96, "the rest": 4}, "shares_of_the_lowest_empty_state_percent": {"In 5s": 17, "O 2p": 10, "Sc 3d": 7, "the rest": 66}}, "structure": {"cell": {"a": 5.619, "b": 9.731, "c": 6.4, "beta": 107.01}, "sites": [["K", "2a", 0, 0, 0], ["K", "4g", 0, 0.3346, 0], ["Sc", "4h", 0, 0.1668, 0.5], ["In", "2d", 0, 0.5, 0.5], ["O", "4i", 0.2181, 0, 0.6811], ["O", "8j", 0.2316, 0.3288, 0.6815]], "relaxed_in": "r²SCAN", "starting_structure": "a calculated one from the Alexandria database"}, "ground_state": {"method": "r²SCAN", "program": "our DFT code", "energy_above_hull_meV_per_atom": 20, "magnetic_order": "none"}, "notes_on_the_results": {"notes": ["The highest energy at which K 3p holds most of the states is −11.70 eV, and the next band begins 7.30 eV above that.", "The rest of the states lies in shells that aren't named, such as most elements' outer s, or in no orbital, as between the atoms. At the conduction-band bottom it is so large that the named shells are a poor description. Most metals' empty p shells aren't projected on, so their neighbours' counts and shares take in part of that weight."]}, "run_times": {"this_property": ["Our DFT code, r²SCAN single point with density of states (12 atoms, 144 k-points, 1,296-point k-mesh for the density of states): 26 s on 16 vCPUs (Intel Xeon)."]}}